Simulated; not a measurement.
{"property": "formation energy and charge levels of a defect in a 2D semiconductor or insulator", "host": "monolayer WS₂ (2H) under 2% biaxial compression", "formula": "WS2", "defect": "an adatom of O", "symbol": "O_ad", "series": ["Adatoms on monolayer WS₂ under 2% biaxial compression, with what is put in changing", "O_ad in monolayer WS₂, with the biaxial strain changing"], "method": "Plane-wave PAW DFT in our DFT code, on a free-standing monolayer that repeats only in its plane, with no symmetry and no vibrations. r²SCAN+rVV10 made 78 rough relaxations in a cell of 48 sites at one k-point, from different sites, remade bonds, random moves and net spins, and from the lowest neutral shapes among 120 relaxations in the learned potential PET-MAD and in another. r²SCAN+rVV10 relaxed the lowest few at each charge in the main cell of 108 sites at Γ, and HSE06, which has no dispersion here, relaxed the lowest few of those, and each charge's shape at the next. r²SCAN+rVV10 also tried HSE06's lowest. rev-vdW-DF2 relaxed only r²SCAN+rVV10's lowest, or failing that HSE06's. Each of these three functionals has its own lattice, which is strained and held. Forces were brought under 0.025 eV/Å. The charges from −2 to +2 were tried. The screened hybrid is a single point on HSE06's structure. It is r²SCAN with a share of exact exchange that follows the sheet's calculated screening, from 7% at short range to 100% at long range. Spin–orbit coupling is only in the values that name it, which are single points with any moment along the normal. Each listed charge's lowest state in the main cell was tested by our DFT code's search for lower electronic states. A charged cell is corrected to a lone defect by our own form of the dielectric-slab correction (after Komsa and others, Phys. Rev. X 4, 031044), with r²SCAN+rVV10's static polarisabilities and the far atoms' potentials.", "lab_check_and_known_error": "This kind missed its lab check for levels, sites and ionisation energies, and passed it for the type of doping. The levels were measured by tunnelling in Mo and W dichalcogenides on substrates, while these sheets are free, and are themselves uncertain by 0.1 to 0.35 eV. With spin–orbit shifts added, HSE06's one-electron levels missed 21 measured depths by 0.30 eV on average (14% of the gap, against a mark of 10%), mostly by being shallower, and ordered 87% of clearly different pairs rightly. Its charge transition levels missed 12 by 0.29 eV (15%), the screened hybrid's by 0.27 (14%), and both ordered only 55% rightly. HSE06 had the measured type of doping in 24 of 26 cases, and the site, shape or spin in 10 of 14, some of them measured on thicker crystals, and two hosts' ionisation energies missed by 3% on average. Before doubtful measurements were set aside those were 25 of 29, 10 of 15 and, for three hosts, 6%. No formation energy was checked against a measurement. In r²SCAN+rVV10, and mostly in Mo and W dichalcogenides, a cell about twice as large moved formation energies and levels by 0.02 eV on average (under 1% of the mean energy or gap), though a shallow carrier's can move by 0.2. In that functional VASP repeated 49 formation energies to 0.02 eV on average (0.7% of their mean size), and 99 levels to under 0.01 eV (0.3% of the gap). In 59 cases from across this kind, a search with three times the starts found an HSE06 state that was over 0.1 eV lower (4% of a typical gap) at 10 of 195 charges, by up to 0.85 eV, though at none in a Mo or W dichalcogenide.", "definitions": "A defect counts as named while its guests stay near their sites and no other atom leaves its own by most of a bond. Other defects of the same atoms, such as swaps, weren't searched in full. Charge transition levels are thermodynamic, between the lowest shapes and spins found at each charge, and include the weakly screened energy of charging a sheet in vacuum. Of the band gaps, only the screened hybrid's and G₀W₀'s have that energy too, so a level just beyond another method's edge (a negative depth) can be inside a free sheet's gap. The screened hybrid's depths can be a few tenths of an eV too large, as its gap is mostly wider than G₀W₀'s and lacks spin–orbit coupling. A substrate or a dielectric would narrow the gap, and make donors and acceptors shallower. A carrier spreads over the cell if its mean weight on the outer half of the atoms is over 60% of that on all. A charge that is only such a carrier isn't counted, and a method that doesn't hold a charge has no value for its levels. A defect that is positive at mid-gap acts as a donor, and one that is negative as an acceptor, while a neutral one may still be a deep trap. There two charges are given where a level lies within 0.1 eV, and a neutral defect's spread carrier counts as given up. The screening length is 2π times the in-plane polarisability. One-electron levels are Kohn–Sham eigenvalues above that method's valence band, aligned by the far atoms with no charge correction. They're among the ten bands on either side of the last filled one, less those that spread over the cell. Without spin or spin–orbit coupling each holds two electrons. HSE06's solid reservoirs have r²SCAN+rVV10's cells, which are scaled to its own minimum unless they hold layers, chains or molecules. In a limit that is rich in one of the host's elements, the monolayer sets the other's, and no further compound is considered. A method in which the monolayer is unstable against its elements has no such limits. Heights count from the bent sheet, and nearest atoms are in Å from the defect's middle, with z along the normal. Moments are Hirshfeld's. A small v is a vacancy.", "notes": ["At the charge +2, r²SCAN+rVV10 didn't hold a further hole at the defect.", "At the charge +1, r²SCAN+rVV10 didn't hold a further hole at the defect.", "In HSE06 the level to the charge -2 lies well inside the conduction band, and isn't listed."], "host_values": {"lattice_constants_Å": {"HSE06": [3.096], "r²SCAN+rVV10": [3.107], "rev-vdW-DF2": [3.11]}, "bonds_in_HSE06_Å": {"W–S": [2.39]}, "band_gap_eV": {"HSE06": 2.55, "screened hybrid": 3.12, "r²SCAN+rVV10": 2.11, "rev-vdW-DF2": 1.87, "r²SCAN+rVV10 with spin–orbit coupling": 1.76}, "valence_band_from_the_vacuum_eV": {"HSE06": -6.03, "screened hybrid": -6.36, "r²SCAN+rVV10": -5.87, "rev-vdW-DF2": -5.84, "r²SCAN+rVV10 with spin–orbit coupling": -5.65}, "static_screening_length_in_r²SCAN+rVV10_Å": 36.9, "formation_energy_eV_per_formula_unit": {"HSE06": -2.7, "r²SCAN+rVV10": -2.5, "rev-vdW-DF2": -2.45}}, "formation_energy_when_neutral_eV": {"from O₂ gas": {"HSE06": -0.15, "r²SCAN+rVV10": -0.39, "rev-vdW-DF2": -0.39}}, "energy_released_as_the_free_neutral_atom_joins_the_sheet_eV": {"HSE06": 2.86, "r²SCAN+rVV10": 3.22, "rev-vdW-DF2": 3.47}, "charge_with_the_Fermi_level_at_mid_gap": {"HSE06": "0", "screened hybrid": "0", "r²SCAN+rVV10": "0", "rev-vdW-DF2": "0"}, "charges_stable_within_the_gap": {"HSE06": [0], "screened hybrid": [0, -1]}, "charge_transition_levels": [{"transition": "(0/-1)", "from_the_vacuum_eV": {"HSE06": -3.32, "screened hybrid": -3.42, "r²SCAN+rVV10": -3.51, "rev-vdW-DF2": -3.69, "r²SCAN+rVV10 with spin–orbit coupling": -3.54}, "above_the_valence_band_eV": {"HSE06": 2.71, "screened hybrid": 2.94, "r²SCAN+rVV10": 2.36, "rev-vdW-DF2": 2.15, "r²SCAN+rVV10 with spin–orbit coupling": 2.11}, "below_the_conduction_band_eV": {"HSE06": -0.16, "screened hybrid": 0.18, "r²SCAN+rVV10": -0.25, "rev-vdW-DF2": -0.28, "r²SCAN+rVV10 with spin–orbit coupling": -0.35}}], "agreement_of_the_methods": "HSE06, r²SCAN+rVV10 and rev-vdW-DF2 agree on the sign of the formation energy from the elements, and span 0.24 eV, or 62% of the largest. HSE06, screened hybrid, r²SCAN+rVV10 and rev-vdW-DF2 agree on its charge at mid-gap. From the vacuum, the 4 functionals' (0/-1) levels span 0.37 eV, or 15% of HSE06's gap.", "states": [{"charge": 0, "method": "HSE06", "net_spin_μB": 0, "structure": "One O lies 1.37 Å beyond the sheet's outer plane of atoms, in line with a site of S along the normal, with 1 S at 1.47 Å.", "Bader_charges_e": ["O -1.26"], "one_electron_levels_in_the_gap_eV": {"HSE06": [], "r²SCAN+rVV10 with spin–orbit coupling": []}, "nearest_atoms": ["O 0.00 0.00 2.93", "S 0.00 0.00 1.46", "S 3.09 0.00 1.57", "S 1.54 2.68 1.57", "S -1.55 -2.68 1.57", "S -3.09 0.00 1.57", "S -1.55 2.68 1.57", "S 1.55 -2.68 1.57", "W 1.57 0.91 -0.03", "W 0.00 -1.82 -0.03", "W -1.57 0.91 -0.03"]}, {"charge": -1, "method": "HSE06", "net_spin_μB": 1, "structure": "One O lies 1.48 Å beyond the sheet's outer plane of atoms, in line with a site of S along the normal, with 1 S at 1.48 Å.", "largest_moments_μB": ["S 0.08", "W 0.07", "W 0.07", "W 0.07", "S 0.07", "O 0.05"], "Bader_charges_e": ["O -1.27"], "one_electron_levels_in_the_gap_eV": {"HSE06": ["2.05: up, filled, 49% on S, 46% on W"], "r²SCAN+rVV10 with spin–orbit coupling": ["1.61: filled"]}, "charge_correction_eV": 0.89, "nearest_atoms": ["O 0.00 0.00 3.05", "S 0.00 0.00 1.57", "S -1.54 -2.67 1.58", "S 1.54 -2.67 1.58", "S 3.09 0.00 1.58", "S -3.09 0.00 1.58", "S 1.55 2.68 1.58", "S -1.55 2.68 1.58", "W 0.00 -1.74 -0.01", "W 1.51 0.87 -0.01", "W -1.51 0.87 -0.01"]}], "lowest_neutral_shapes_of_the_search": [{"method": "r²SCAN+rVV10, roughly, in the small cell", "above_the_lowest_eV": 0.0, "net_spin_μB": 0, "structure": "One O lies 1.38 Å beyond the sheet's outer plane of atoms, in line with a site of S along the normal, with 1 S at 1.47 Å."}, {"method": "r²SCAN+rVV10, roughly, in the small cell", "above_the_lowest_eV": 1.7, "net_spin_μB": 0, "structure": "One O lies 0.48 Å beyond the sheet's outer plane of atoms, with 1 S at 1.56 Å and 1 W at 2.15 Å. Of the host's atoms, these have drawn apart: S–W from 2.39 to 2.98 Å."}, {"method": "r²SCAN+rVV10, roughly, in the small cell", "above_the_lowest_eV": 2.14, "net_spin_μB": 0, "structure": "One O lies 1.45 Å from the sheet's middle plane, with 1 S at 1.66 Å and 2 W at 2.11 Å. Of the host's atoms, these have drawn apart: S–W from 2.39 to 3.17 Å (×2)."}], "run_times": ["r²SCAN+rVV10 single point in our DFT code (48 atoms): 15 s on 4 vCPUs (AMD EPYC).", "r²SCAN+rVV10 rough relaxations of the search, up to eight in turn, in our DFT code, 13 runs (49 atoms): 41 to 1,696 s each on 4 vCPUs (AMD EPYC, Intel Xeon).", "relaxations with a learned potential, and not DFT (49 atoms): 9 s on one shared H100.", "relaxations with the learned potential PET-MAD, and not DFT (49 atoms): 85 s on 16 vCPUs (Intel Xeon).", "r²SCAN+rVV10 single point in our DFT code, 5 runs (108 to 109 atoms): 35 to 186 s each on 16 vCPUs (AMD EPYC, AMD EPYC 9755, Intel Xeon).", "r²SCAN+rVV10 relaxation in our DFT code, 7 runs (109 atoms): 41 to 125 s each on 16 vCPUs (AMD EPYC, Intel Xeon).", "HSE06 single point in our DFT code (108 atoms): 150 s on 16 vCPUs (AMD EPYC).", "HSE06 relaxation in our DFT code, 2 runs (109 atoms): 283 to 312 s each on 16 vCPUs (AMD EPYC, AMD EPYC 9755).", "HSE06 relaxation in our DFT code, 3 runs (109 atoms): 20 to 22 s each on one H100.", "HSE06 search for a lower electronic state in our DFT code, 3 runs (109 atoms): 42 to 57 s each on one H100.", "r²SCAN+rVV10 search for a lower electronic state in our DFT code, 3 runs (109 atoms): 143 to 872 s each on 16 vCPUs (AMD EPYC, Intel Xeon).", "screened hybrid single point in our DFT code (108 atoms): 30 s on one H100.", "screened hybrid single point with a search for a lower electronic state in our DFT code, 3 runs (109 atoms): 39 to 95 s each on one H100.", "rev-vdW-DF2 single point in our DFT code (108 atoms): 76 s on 16 vCPUs (Intel Xeon).", "rev-vdW-DF2 relaxation with a search for a lower electronic state in our DFT code, 3 runs (109 atoms): 76 to 185 s each on 16 vCPUs (AMD EPYC, Intel Xeon).", "r²SCAN+rVV10 spin–orbit single point in our DFT code (108 atoms): 12 s on one H100.", "r²SCAN+rVV10 spin–orbit single point with a search for a lower electronic state in our DFT code, 3 runs (109 atoms): 19 to 38 s each on one H100."]}